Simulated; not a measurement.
{"formula": "Cs(NH3)OH", "space_group": "P2_1/c", "property": "surface energy and band edges", "of": {"face": "(0 1 0)", "terminations": ["H, with N at 0.26 Å beneath it as cut", "H, with NH at 0.66 Å beneath it as cut"]}, "method": {"name": "r²SCAN+rVV10 on a slab, with HSE06 for the band edges that are marked so", "program": "dft", "known_error": "In our tests on ten faces, ionisation energies were on average 0.4 eV off in HSE06 and 0.8 in r²SCAN, and up to 1.1 and 1.7 too low (MgO), and seven faces' affinities 0.3 and 0.4 eV off on average, and up to 0.9 and 1.2; the surface energy is untested."}, "notes": ["The slab's two sides differ, so its energy and stress are their means, and any pair of numbers is in the order of the terminations.", "The slab is bare and stoichiometric. A learned potential (PET-OMat) chose its cut and starting positions, from which r²SCAN+rVV10 relaxed it, with its middle held. A reconstruction may have been missed.", "The remaining notes are on the crystal's structure and ground state.", "The gap in r²SCAN+rVV10 is typically 20 to 30% too narrow, by our tests."], "structure": {"cell": {"a": 4.357, "b": 18.19, "c": 7.945, "beta": 90.07}, "sites": [["Cs", "4e", 0.241, 0.2162, 0.4367], ["Cs", "4e", 0.247, 0.0639, 0.8338], ["O", "4e", 0.2819, 0.0492, 0.2339], ["O", "4e", 0.2728, 0.6962, 0.7447], ["N", "4e", 0.2193, 0.6553, 0.3897], ["N", "4e", 0.245, 0.5707, 0.0065], ["H", "4e", 0.0532, 0.5624, 0.0789], ["H", "4e", 0.1316, 0.0852, 0.197], ["H", "4e", 0.2508, 0.7064, 0.3354], ["H", "4e", 0.2521, 0.6634, 0.5172], ["H", "4e", 0.256, 0.5269, 0.9254], ["H", "4e", 0.2587, 0.6585, 0.8308], ["H", "4e", 0.3876, 0.6205, 0.3462], ["H", "4e", 0.426, 0.5658, 0.0897]], "relaxed_in": "r²SCAN+rVV10", "starting_structure": "a calculated one from the Materials Project", "slab": {"atoms": 112, "thickness_A": 36.4, "surface_cell": {"a": 4.36, "b": 7.95, "gamma": 90.1}}}, "values": {"mean_surface_energy_J_per_m2": 0.29, "ionisation_energy_eV": [4.9, 4.83], "electron_affinity_eV": [0.08, 0.01], "ionisation_energy_hse06_eV": [5.67, 5.58], "electron_affinity_hse06_eV": [-0.19, -0.27], "mean_tensile_surface_stress_averaged_over_directions_N_per_m": 0.2, "outer_atoms_move_out_from_slab_middle_A": [{"H": 0.06}, {"H": 0.03}]}, "ground_state": {"method": "r²SCAN+rVV10", "program": "dft", "energy_above_hull_meV_per_atom": 0, "magnetic_order": "none"}, "notes_on_the_results": {"notes": ["The slab's lowest empty level lies 0.7 eV below the crystal's conduction band. It isn't counted as a state of the face, since it is bound by under 0.7 eV, if at all, and so probably spreads into the vacuum.", "The cut breaks 2.9 Cs–O (3.25 Å) bonds per nm², besides 11.6 Cs–N (3.42 to 3.60 Å) and 5.8 Cs–O (3.36 to 3.44 Å) contacts and 5.8 H···N (2.11 to 2.12 Å) and 2.9 H···O (2.04 Å) hydrogen bonds, for the two new faces together."]}, "run_times": {"this_property": ["The learned potential PET-OMat, first guess at the structure, which DFT may not use (56 atoms): 19 s on 4 vCPUs (AMD EPYC).", "The learned potential PET-OMat, screening and relaxations of candidate slabs, 4 runs: from 6.5 min (at most 128 atoms, 1 face) to 38 min (at most 200 atoms, 8 faces) on 16 vCPUs (AMD EPYC), summing to 65 min.", "r²SCAN+rVV10 single point, 19 runs: from 11 s (56 atoms, 6 k-points, cell with vacuum) to 90 s (168 atoms, 10 k-points, cell with vacuum) on 16 vCPUs, summing to 11 min.", "r²SCAN+rVV10 relaxation in a fixed cell, 10 runs (cell with vacuum): from 40 s (112 atoms, 4 k-points, 8 steps) to 83 s (112 atoms, 4 k-points, 14 steps) on 16 vCPUs, summing to 9.8 min.", "r²SCAN+rVV10 single point with band energies, 7 runs: from 7 s (56 atoms, 10 k-points, bands at 1 k-point) to 2.7 min (168 atoms, 10 k-points, bands at 15 k-points, cell with vacuum) on 16 vCPUs, summing to 11 min.", "HSE06 single point with band energies (56 atoms, 10 k-points, bands at 3 k-points): 25 s on 16 vCPUs (Intel Xeon).", "HSE06 single point, 5 runs (cell with vacuum): from 41 s (56 atoms, 6 k-points) to 98 s (112 atoms, 3 k-points) on 16 vCPUs (AMD EPYC), summing to 6.5 min.", "Together these used 28 vCPU-hours.", "These runs were for 5 cuts of its faces together."]}}